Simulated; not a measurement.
{"formula": "Y3VB7", "space_group": "Cmcm", "property": "relaxed structure and formation energy", "method": {"name": "r²SCAN", "program": "dft", "known_error": "On alloys and other crystals with few anions or none in our tests, it missed measured formation enthalpies by 0.05 eV per atom and volumes by 1.5% on average. Its competing phases and elements may have used any of our builds. Put on one zero, their energies agreed within 0.13 meV per atom in nine of ten, but about one magnetic run in fifty ended in another state."}, "notes": ["A learned potential took the relaxation's first steps, and DFT finished it. No distortion of lower symmetry was looked for, except any that an order of spins or orbitals brings, so the crystal may be unstable against one.", "The hull is built from a list of measured and predicted phases of these elements, in the same method. Most of those were relaxed by a learned potential and then loosely by DFT, which in a few left the potential's cell as it was.", "In our tests the cohesive energies of 22 transition metals missed by 0.4 eV per atom on average, and a compound carries its elements' errors in proportion.", "The states at the Fermi level are averaged over about 0.1 eV.", "A label such as Y1 counts that element's sites, in the structure's order.", "The formation energy is relative to hcp Y (ferromagnetic in r²SCAN, unlike the real metal; the moments lower that metal by about 40 meV per Y atom), bcc V and α-rhombohedral B.", "Our list of phases has no other structure of this formula, so none was compared."], "caution": "Some of these results are doubtful; see the notes after them.", "values": {"formation_energy_eV_per_atom": -0.677, "energy_above_hull_meV_per_atom": 5, "cohesive_energy_eV_per_atom": 6.16, "band_gap_eV": 0.0, "states_at_fermi_level_per_eV_per_atom": 0.27, "unenhanced_sommerfeld_coefficient_mJ_per_K2_per_mol_of_atoms": 0.64, "density_g_per_cm3": 5.06, "volume_Å3_per_atom": 11.74, "magnetic_order": "ferromagnetic", "kind_of_order_is_decided_in_this_method": false, "net_moment_μB_per_formula_unit": 0.24, "dimensions_of_bonding": 3, "is_polar": false, "nearest_neighbours_Å": {"B–B": 1.76, "V–B": 2.28, "Y–B": 2.63}, "neighbours": {"Y1": "10 B (4 at 2.64, 4 at 2.69 and 2 at 2.71 Å), 1 V at 3.02 Å and 8 Y (2 at 3.44, 4 at 3.47 and 2 at 3.64 Å) [1 more B at 3.45 Å]", "Y2": "11 B at 2.63 to 2.72 Å, 2 V at 3.04 and 3.10 Å and 7 Y at 3.44 to 3.64 Å", "V": "10 B (2 at 2.28, 4 at 2.31 and 4 at 2.33 Å) and 5 Y (1 at 3.02, 2 at 3.04 and 2 at 3.10 Å)", "B1": "2 B at 1.76 Å (112° apart), 2 V at 2.28 Å and 4 Y at 2.69 Å", "B2": "3 B (1 at 1.87 and 2 at 1.97 Å) and 6 Y at 2.68 to 2.72 Å", "B3": "3 B (1 at 1.84, 1 at 1.87 and 1 at 1.89 Å), 2 V at 2.33 Å and 4 Y (2 at 2.64 and 2 at 2.65 Å)", "B4": "3 B (1 at 1.76, 1 at 1.84 and 1 at 1.92 Å), 2 V at 2.31 Å and 4 Y (2 at 2.63 and 2 at 2.67 Å)"}, "shortest_distances_of_other_pairs_Å": {"V–V": 3.44}, "lowest_mixture_of_other_formulas": [{"formula": "YB2", "space_group": "P6/mmm", "share_of_atoms": 0.818, "formation_energy_eV_per_atom": -0.629, "structure_is_from": "the Materials Project"}, {"formula": "VB", "space_group": "Cmcm", "share_of_atoms": 0.182, "formation_energy_eV_per_atom": -0.917, "structure_is_from": "the Materials Project"}], "energy_above_that_mixture_meV_per_atom": 5}, "structure": {"cell": {"a": 3.44, "b": 15.934, "c": 9.426}, "sites": [["Y", "4c", 0, 0.2423, 0.25], ["Y", "8f", 0, 0.1058, 0.5596], ["V", "4c", 0, 0.053, 0.25], ["B", "4c", 0, 0.4591, 0.25], ["B", "8f", 0, 0.2733, 0.5323], ["B", "8f", 0, 0.3682, 0.6496], ["B", "8f", 0, 0.479, 0.5954]], "relaxed_in": "r²SCAN", "before_relaxation": {"source": "a calculated one from the Alexandria database", "space_group": "Cmcm", "cell": {"a": 3.441, "b": 15.943, "c": 9.432}, "sites": [["Y", "4c", 0, 0.2426, 0.25], ["Y", "8f", 0, 0.106, 0.5599], ["V", "4c", 0, 0.0531, 0.25], ["B", "4c", 0, 0.459, 0.25], ["B", "8f", 0, 0.2733, 0.532], ["B", "8f", 0, 0.3678, 0.6494], ["B", "8f", 0, 0.479, 0.5949]]}}, "notes_on_the_results": {"notes": ["The relaxed crystal is itself among the listed phases, one built by analogy with a form of Y₃MnB₇.", "The magnetic order is undecided, since a rougher run with opposed spins, which are slight within the atomic spheres, ended near or below parallel spins and wasn't followed up. DFT often gives a metal weak moments that the real one lacks, so this one's may not be real."]}, "run_times": {"relaxation_and_ground_state": ["The learned potential PET-OMat, first guess at the structure, which DFT may not use (22 atoms): 10 s on 4 vCPUs (AMD EPYC).", "r²SCAN single point, 2 runs (22 atoms): 13 s (144 k-points, light settings) and 21 s (40 k-points, spin-polarised) on 4 vCPUs (AMD EPYC).", "r²SCAN single point, 10 runs: from 8 s (22 atoms, 144 k-points, spin-polarised, light settings) to 95 s (44 atoms, 72 k-points, spin-polarised, light settings) on 16 vCPUs (AMD EPYC), summing to 6.2 min.", "r²SCAN relaxation, 2 runs (22 atoms, 192 k-points): 16 s (6 steps) and 27 s (spin-polarised, 5 steps) on 16 vCPUs (AMD EPYC).", "r²SCAN single point with band energies (22 atoms, 432 k-points, bands at 181 k-points, spin-polarised): 55 s on 16 vCPUs (AMD EPYC).", "Together these used 2.1 vCPU-hours."]}}